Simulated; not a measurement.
{"formula": "Ba2Se", "space_group": "P-3m1", "property": "orbital make-up of the electronic states", "method": {"name": "r²SCAN+rVV10, with Löwdin's projections of the states", "program": "our DFT code", "known_error": "In our tests on 61 crystals, our DFT code and VASP agreed within 0.05 eV on a centre and 1 point on a share nine times in ten, but another choice of orbitals often changes a share by 10 to 60% of itself, and typically moves a centre by 0.1 eV, or by 0.3 for an early metal's d and 0.7 for a metal's p."}, "notes": ["Our DFT code projects the states on free atoms' orbitals, made orthogonal by Löwdin's method, and our own script averages over energy, so counts and shares are approximate.", "The remaining notes are on the crystal's structure and ground state.", "r²SCAN+rVV10 can give a metal moments that are too large, or that the real one lacks, and can choose the wrong order."], "caution": "The crystal's structure or ground state is in some doubt; see the notes after the results.", "values": {"filled_shells": null, "shares_at_the_fermi_level_percent": null}, "structure": {"cell": {"a": 4.624, "c": 7.82}, "sites": [["Ba", "2d", "1/3", "2/3", 0.2448], ["Se", "1a", 0, 0, 0]], "relaxed_in": "r²SCAN+rVV10", "starting_structure": "a calculated one from the Alexandria database"}, "ground_state": {"method": "r²SCAN+rVV10", "program": "our DFT code", "energy_above_hull_meV_per_atom": 85, "magnetic_order": "ferrimagnetic"}, "notes_on_the_results": {"notes": ["A run for this analysis departs from the ground state's: the energy differs by over 25 meV per atom. So one of the two isn't converged, or they are in different states. For that reason its figures, which follow, don't count as the crystal's values. Filled states per atom, of the shells that this analysis covers, with their centre, and in brackets their mean energies around the 10% and the 90% mark: Ba 5p, 6.0 electrons at −14.87 eV (−15.30 to −14.42); Se 4p, 5.5 electrons at −3.79 eV (−4.17 to −3.51). Energies are from the Fermi level, and states are counted down to −17 eV. A shell may have gaps between its marks, and a little weight in a distant band can pull either one far out.", "A run for this analysis departs from the ground state's: the energy differs by over 25 meV per atom. So one of the two isn't converged, or they are in different states. For that reason its figures, which follow, don't count as the crystal's values. States at the Fermi level, per eV and per atom of each element: Ba 5d 0.758 and Se 4p 0.053. So the states there are 78% Ba 5d, 3% Se 4p and 19% in other orbitals. The d shell of Ba is wide enough to take in part of its neighbours' states, so its share can be too high. All the states, of both spins, per eV and atom: 0.645 at the Fermi level. Below it they average 0.632 over 0.3 eV and 0.437 over 1.5 eV, and above it 1.777 and 1.052. Averaged over about 0.1 eV, the curve that gives those means has 1.098 at its own Fermi level, so the figures at the Fermi level depend much on how the states are smeared and sampled. Within 1.5 eV of the Fermi level, and averaged over about 0.1 eV, that density is highest (1.94) at +0.25 eV, and stays above half of that from −0.03 to +0.72 eV. It is lowest (0.080) at the lower end of that range.", "The remaining notes are on the crystal's structure and ground state.", "In its magnetic order, a distortion shifts atoms by up to 0.03 Å, which is averaged out in the structure that is given."]}, "run_times": {"this_property": ["Our DFT code, r²SCAN+rVV10 single point with density of states, 8 runs (3 atoms, 2,304-point k-mesh for the density of states, spin-polarised): from 61 s (405 k-points) to 2.3 min (1,183 k-points) on 16 vCPUs, summing to 12 min.", "Of these, the runs added for the analysis of the shells (methods run: r²SCAN+rVV10) used 91 vCPU-minutes.", "Of these, the runs added for the analysis of the Fermi level (methods run: r²SCAN+rVV10) used 96 vCPU-minutes.", "A calculation may also rest on runs that weren't added for it."]}}